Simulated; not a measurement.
{"formula": "Ba3YbTa2O9", "space_group": "P-3m1", "property": "relaxed structure and formation energy", "method": {"name": "r²SCAN", "program": "dft", "known_error": "On oxides and halides in our tests, it missed measured formation enthalpies by 0.07 eV per atom and volumes by 1% on average. Its competing phases and elements may have used any of our builds. Put on one zero, their energies agreed within 0.13 meV per atom in nine of ten, but about one magnetic run in fifty ended in another state."}, "notes": ["A learned potential took the relaxation's first steps, and DFT finished it. No distortion of lower symmetry was looked for, except any that an order of spins or orbitals brings, so the crystal may be unstable against one.", "The hull is built from a list of measured and predicted phases of these elements, in the same method. Most of those were relaxed by a learned potential and then loosely by DFT, which in a few left the potential's cell as it was.", "In our tests the cohesive energies of 22 transition metals missed by 0.4 eV per atom on average, and a compound carries its elements' errors in proportion.", "A label such as Ba1 counts that element's sites, in the structure's order.", "The formation energy is relative to bcc Ba, fcc Yb, bcc Ta and O₂ molecules.", "Our list of phases has no other structure of this formula, so none was compared.", "r²SCAN binds trivalent Yb too weakly, by about 0.6 eV for each Yb atom beyond its usual error, and divalent YbCl₂ by 0.4, in our tests against measurement."], "caution": "Some of these results are doubtful; see the notes after them.", "structure": {"cell": {"a": 5.909, "c": 7.279}, "sites": [["Ba", "1a", 0, 0, 0], ["Ba", "2d", "1/3", "2/3", 0.3326], ["Yb", "1b", 0, 0, 0.5], ["Ta", "2d", "1/3", "2/3", 0.8332], ["O", "3e", 0.5, 0, 0], ["O", "6i", 0.1766, 0.8234, 0.6849]], "relaxed_in": "r²SCAN", "before_relaxation": {"source": "a calculated one from the Open Quantum Materials Database", "space_group": "P-3m1", "cell": {"a": 5.896, "c": 7.27}, "sites": [["Ba", "1a", 0, 0, 0], ["Ba", "2d", "1/3", "2/3", 0.3363], ["Yb", "1b", 0, 0, 0.5], ["Ta", "2d", "1/3", "2/3", 0.8312], ["O", "3e", 0.5, 0, 0], ["O", "6i", 0.176, 0.824, 0.6844]]}}, "values": {"formation_energy_eV_per_atom": -3.343, "energy_above_hull_meV_per_atom": 0, "cohesive_energy_eV_per_atom": 6.65, "band_gap_eV": 0.0, "states_at_fermi_level_per_eV_per_atom": 0.24, "unenhanced_sommerfeld_coefficient_mJ_per_K2_per_mol_of_atoms": 0.56, "density_g_per_cm3": 8.23, "volume_Å3_per_atom": 14.67, "magnetic_order": "none", "list_of_orders": [{"order": "spins opposed in 2/3 of the Yb–Yb pairs at 5.91 Å and all at 7.27 Å (0.2 μB on Yb)", "energy_meV_per_magnetic_atom": -0.2}, {"order": "parallel spins (0.2 μB on Yb)", "energy_meV_per_magnetic_atom": 0}, {"order": "spins opposed in 2/3 of the Yb–Yb pairs at 5.91 Å and none at 7.27 Å (0.2 μB on Yb)", "energy_meV_per_magnetic_atom": 0.2}, {"order": "spins opposed in none of the Yb–Yb pairs at 5.91 Å and all at 7.27 Å (0.2 μB on Yb)", "energy_meV_per_magnetic_atom": 1.3}], "formation_energy_with_spin_orbit_eV_per_atom": -3.344, "band_gap_with_spin_orbit_eV": 0.0, "states_at_fermi_level_with_spin_orbit_per_eV_per_atom": null, "dimensions_of_bonding": 3, "is_polar": false, "nearest_neighbours_Å": {"Ta–O": 1.93, "Yb–O": 2.25, "Ba–O": 2.92}, "neighbours": {"Ba1": "12 O (6 at 2.92 and 6 at 2.95 Å) [BaO₁₂ cuboctahedron]", "Ba2": "12 O (9 at 2.96 and 3 at 3.03 Å) [BaO₁₂ cuboctahedron]", "Yb": "6 O at 2.25 Å [YbO₆ octahedron]", "Ta": "6 O (3 at 1.93 and 3 at 2.09 Å) [TaO₆ octahedron]", "O1": "2 Ta at 2.09 Å (180° apart) and 4 Ba (2 at 2.95 and 2 at 2.96 Å)", "O2": "1 Ta at 1.93 Å, 1 Yb at 2.25 Å and 4 Ba (1 at 2.92, 2 at 2.96 and 1 at 3.03 Å)"}, "shortest_distances_of_other_pairs_Å": {"Ba–Ta": 3.62, "Ba–Yb": 3.62}, "lowest_mixture_of_other_formulas": [{"formula": "Ba2YbTaO6", "space_group": "Fm-3m", "share_of_atoms": 0.667, "formation_energy_eV_per_atom": -3.383, "structure_is_from": "the Materials Project"}, {"formula": "Ba5Ta4O15", "space_group": "P-3m1", "share_of_atoms": 0.32, "formation_energy_eV_per_atom": -3.315, "structure_is_from": "the Materials Project"}, {"formula": "Ta", "space_group": "P-42_1m", "share_of_atoms": 0.013, "formation_energy_eV_per_atom": -0.01, "lies_below_the_elements_reference": true, "structure_is_from": "the Materials Project"}], "energy_above_that_mixture_meV_per_atom": -27}, "notes_on_the_results": {"notes": ["The values with spin–orbit coupling rest on a further run, with no atom moved. All the others leave it out. The states vary steeply with energy near the Fermi level, so their average can be far from the density at that level itself.", "The states at the Fermi level are averaged over about 0.1 eV. Its bands overlap so little that this average may be what gives it most of them, so they and the Sommerfeld coefficient are only rough.", "Through its 12 O, Ba1 shares faces with 6 Ba, 2 Yb and 6 Ta, and corners with 12 Ba. Through its 12 O, Ba2 shares faces with 6 Ba, 3 Yb and 5 Ta, and corners with 12 Ba. Through its 6 O, Yb shares faces with 8 Ba, and corners with 6 Ta. Through its 6 O, Ta shares faces with 8 Ba, and corners with 3 Yb and 3 Ta (Ta–O–Ta 180°).", "The relaxed crystal is itself among the listed phases, one built by analogy with a form of Ba₃CaTa₂O₉.", "This is the lowest state found from 12 collinear starts. The list's distances and energies, per Yb, are from rougher runs with fewer k-points, on the structure relaxed from parallel spins. With the two compared states relaxed and with the full k-points, this state lies 1.2 meV per Yb below parallel spins. The list leaves out the state without moments, which lies at +4.6.", "Any gap is under 0.05 eV, as the valence and conduction bands touch or nearly do. They are at most 0.02 eV apart. r²SCAN puts ytterbium's filled 4f states too high, which often closes a gap. In that functional the crystal's electrons nearly fill whole bands, so the real one may well be a semiconductor.", "With spin–orbit coupling it has no gap, as the valence and conduction bands overlap by at least 0.03 eV."]}, "run_times": {"relaxation_and_ground_state": ["The learned potential PET-MAD, first guess at the structure, which DFT may not use (15 atoms): 13 s on 4 vCPUs (AMD EPYC).", "r²SCAN single point, 11 runs (15 atoms): from 13 s (100 k-points, light settings) to 55 s (72 k-points, spin-polarised, light settings) on 4 vCPUs (Intel Xeon), summing to 5.4 min.", "r²SCAN single point, 8 runs: from 7 s (30 atoms, 50 k-points, spin-polarised, light settings) to 2.5 min (30 atoms, 288 k-points, spin-polarised) on 16 vCPUs, summing to 5.4 min.", "r²SCAN relaxation, 2 runs (15 atoms, 240 k-points): 14 s (4 steps) and 57 s (spin-polarised, 7 steps) on 16 vCPUs (Intel Xeon).", "r²SCAN single point (15 atoms, 100 k-points, spin-polarised, light settings): 66 s on 4 vCPUs (Intel Xeon).", "r²SCAN single point with band energies, 2 runs (15 atoms, 288 k-points): 10 s (bands at 117 k-points) and 16 s (bands at 394 k-points) on 16 vCPUs (AMD EPYC).", "r²SCAN single point with band energies (15 atoms, 288 k-points, bands at 17 k-points): 29 s on 4 vCPUs (Intel Xeon).", "r²SCAN single point with density of states (15 atoms, 100 k-points, 800-point k-mesh for the density of states): 16 s on 16 vCPUs (Intel Xeon).", "r²SCAN+SOC single point with density of states (15 atoms, 100 k-points, 800-point k-mesh for the density of states): 40 s on 16 vCPUs (Intel Xeon).", "r²SCAN+SOC single point with band energies (15 atoms, 100 k-points, bands at 9 k-points): 7 s on 16 vCPUs (AMD EPYC).", "Together these used 2.6 vCPU-hours."]}}